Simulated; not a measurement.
{"formula": "YAg2", "space_group": "I4/mmm", "property": "relaxed structure and ground state", "method": {"name": "vdW-DF2", "program": "VASP 6.6.1", "in_general": "The crystal is relaxed with density functional theory in VASP, a plane-wave PAW code, using vdW-DF2, a nonlocal van der Waals functional, with spin. DFT starts from a learned potential's guess (PET-MAD or PET-OMat) where that lies near the starting structure, and from the starting structure too where the guess goes far. A few collinear magnetic orders are tried wherever a moment survives, and the relaxation keeps the starting symmetry unless such an order lowers it. All this is at 0 K, for perfectly ordered crystals, without zero-point energy, spin–orbit coupling or a Hubbard U. VASP gives the energies, forces and stresses, and our own optimiser moves the atoms and the cell, with the stress corrected for the finite cutoff."}, "structure": {"cell": {"a": 3.878, "c": 9.443}, "sites": [["Y", "2a", 0, 0, 0], ["Ag", "4e", 0, 0, 0.334]], "relaxed_in": "vdW-DF2", "starting_structure": "a calculated one from the Materials Project", "before_relaxation": {"space_group": "I4/mmm", "cell": {"a": 3.72, "c": 9.217}, "sites": [["Y", "2a", 0, 0, 0], ["Ag", "4e", 0, 0, 0.3293]]}}, "values": {"volume_Å3_per_atom": 23.66, "density_g_per_cm3": 7.13, "formation_energy_eV_per_atom": -0.389, "band_gap_eV": 0.0, "magnetic_order": "none"}, "notes_on_the_results": {"notes": ["Relaxed YAg₂: space group I4/mmm, 3 atoms in the primitive cell, 23.66 Å³ per atom, 7.13 g/cm³", "Neighbours: Y has 10 Ag (2 at 3.15 and 8 at 3.16 Å). Ag has 5 Ag (1 at 3.13 and 4 at 3.17 Å) and 5 Y (1 at 3.15 and 4 at 3.16 Å). The shortest Y–Y distance is 3.88 Å.", "Formation energy: −0.389 eV per atom, from hcp Y (space group P6_3/mmc) and fcc Ag (space group Fm-3m).", "Magnetism: no moments. No lower state came from starting with parallel spins.", "Band gap (vdW-DF2): none, so it is a metal. The density of states at the Fermi level, averaged over about 0.1 eV, is 0.48 per eV per atom."]}, "run_times": {"this_calculation": ["VASP, vdW-DF2 single point, 3 runs (3 atoms, light settings): from 22 s (400 k-points) to 63 s (400 k-points, spin-polarised) on 16 vCPUs, summing to 2.0 min.", "The learned potential PET-OMat, finite-difference Hessian to precondition DFT's relaxation, 2 runs (3 atoms): 9 s each on 4 vCPUs (AMD EPYC).", "VASP, vdW-DF2 relaxation, 2 runs (3 atoms, 4 steps): 2.1 min (256 k-points) and 4.3 min (1,600 k-points) on 16 vCPUs (AMD EPYC).", "VASP, vdW-DF2 single point with band energies (3 atoms, 600 k-points, bands at 153 k-points): 61 s on 16 vCPUs (Intel Xeon).", "Together these used 2.5 vCPU-hours."]}}